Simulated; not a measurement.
{"series": "Splitting the dimer of MEt3, in the gas", "what_changes": "the central atom, M", "about": "These values are gathered from the members' own records, and the series may have further members that aren't given here. A pair of members is compared in the methods that have both. The methods disagree on it if two put it in opposite orders, each by more than any stated margin, and it's otherwise too close to tell if one is within that margin. Signs are counted likewise. A percentage is null where the mean size is within the margin. Agreement between methods doesn't show that they're right.", "quantities": [{"quantity": "the reaction's enthalpy at 298 K, in kJ/mol", "methods_and_checks": ["Single points, in Gaussian bases, on PBE0-D3(BJ) structures, with shared vibrational and spin–orbit terms. CCSD(T) is in a triple-zeta basis, with MP2's correction to quadruple zeta. A member may never have been made. The check that follows covers only the members that are marked as within it. On 20 measured enthalpies of splitting dimers (halides of Li, Na, K, Al, Ga, In, Sn and Fe, and Al2Me6), ωB97M-V is off by a mean of 5 kJ/mol (3.1%), and passes the marks that were set beforehand."], "members": [{"member": "ScEt3", "note": "The dimer is bridged by 2 Et.", "ωB97M-V": 191.1, "PBE0-D3(BJ)": 195.5, "r²SCAN-D4": 181.5, "ωB97M(2)": 202.4, "CCSD(T)": 212.5}, {"member": "LaEt3", "note": "The dimer is bridged by 4 Et.", "ωB97M-V": 201.3, "PBE0-D3(BJ)": 182.9, "r²SCAN-D4": 185.9, "ωB97M(2)": 207.8}, {"member": "LuEt3", "note": "The dimer is bridged by 2 Et.", "ωB97M-V": 225.5, "PBE0-D3(BJ)": 220.1, "r²SCAN-D4": 211.5, "ωB97M(2)": 227.2}, {"member": "BEt3", "note": "The lowest dimer found is a loose pair, with no bonded bridge.", "ωB97M-V": 20.1, "PBE0-D3(BJ)": 18.7, "r²SCAN-D4": 16.7, "ωB97M(2)": 16.6, "CCSD(T)": 18.6}, {"member": "AlEt3", "note": "It's within the check. The dimer is bridged by 2 Et.", "ωB97M-V": 96.1, "PBE0-D3(BJ)": 103.6, "r²SCAN-D4": 101.9, "ωB97M(2)": 88.1, "CCSD(T)": 91.9}, {"member": "GaEt3", "note": "It's within the check. The lowest dimer found is only partly bridged, by contacts that are longer than usual bonds.", "ωB97M-V": 28.1, "PBE0-D3(BJ)": 25.8, "r²SCAN-D4": 29.6, "ωB97M(2)": 25.7, "CCSD(T)": 29.0}, {"member": "InEt3", "note": "It's within the check. The lowest dimer found is only partly bridged, by contacts that are longer than usual bonds.", "ωB97M-V": 50.0, "PBE0-D3(BJ)": 43.6, "r²SCAN-D4": 47.4, "ωB97M(2)": 46.7, "CCSD(T)": 49.7}], "agreement": {"margin": 4.0, "all methods": {"on_each_member's_sign": {"agree": 7, "disagree": 0}, "on_each_pair's_order": {"agree": 20, "disagree": 1}}, "PBE0-D3(BJ) against ωB97M-V": {"on_each_member's_sign": {"agree": 7, "disagree": 0}, "on_each_pair's_order": {"agree": 20, "disagree": 1}, "mean_difference": -3.14, "mean_absolute_difference_as_percent_of_the_mean_size": 5.6, "mean_absolute_difference_in_changes_between_members_as_percent_of_their_mean_size": 9.4}, "r²SCAN-D4 against ωB97M-V": {"on_each_member's_sign": {"agree": 7, "disagree": 0}, "on_each_pair's_order": {"agree": 21, "disagree": 0}, "mean_difference": -5.39, "mean_absolute_difference_as_percent_of_the_mean_size": 6.4, "mean_absolute_difference_in_changes_between_members_as_percent_of_their_mean_size": 9.2}, "ωB97M(2) against ωB97M-V": {"on_each_member's_sign": {"agree": 7, "disagree": 0}, "on_each_pair's_order": {"agree": 21, "disagree": 0}, "mean_difference": 0.329, "mean_absolute_difference_as_percent_of_the_mean_size": 4.5, "mean_absolute_difference_in_changes_between_members_as_percent_of_their_mean_size": 7.5}, "CCSD(T) against ωB97M-V": {"on_each_member's_sign": {"agree": 5, "disagree": 0}, "on_each_pair's_order": {"agree": 10, "disagree": 0}, "mean_difference": 3.26, "mean_absolute_difference_as_percent_of_the_mean_size": 7.3, "mean_absolute_difference_in_changes_between_members_as_percent_of_their_mean_size": 13.1}}}]}